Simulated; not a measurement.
{"formula": "EuRhF6", "space_group": "P-1", "property": "band gap", "method": {"name": "HSE06, without phonons or spin–orbit coupling", "program": "dft", "known_error": "We have no test on trivalent europium, whose empty 4f level may set the gap, and in our tests on three chalcogenides of divalent europium, whose gaps start from 4f levels, HSE06 was 1 to 1.5 eV narrower than the measured gap."}, "notes": ["HSE06 with spin–orbit coupling isn't set up here for magnets.", "Spin–orbit coupling, which is left out, splits a partly filled f shell, and may change this gap markedly.", "Coordinates of k are in the reciprocal axes of the conventional cell.", "The remaining notes are on the crystal's structure and ground state.", "r²SCAN puts Eu's filled 4f levels too high, which narrows the gap of a compound of divalent Eu or closes it, and its volume can be 5% too small. It also binds trivalent Eu too weakly, by about 0.6 eV for each Eu atom beyond its usual error, in our test against measurement.", "r²SCAN can choose the wrong magnetic order, or give one to a crystal that really has none."], "caution": "The crystal's structure or ground state is in some doubt; see the notes after the results.", "values": {"band_gap_eV": 2.28, "gap_type": "direct", "valence_top_at": "zone-boundary point k = (0, 0, 0.5)", "conduction_bottom_at": "zone-boundary point k = (0, 0, 0.5)", "least_direct_gap_eV": 2.28, "band_gap_with_spin_orbit_eV": null}, "structure": {"cell": {"a": 5.118, "b": 5.266, "c": 5.706, "alpha": 64.86, "beta": 65.79, "gamma": 62.12}, "sites": [["Eu", "1a", 0, 0, 0], ["Rh", "1h", 0.5, 0.5, 0.5], ["F", "2i", 0.132, 0.7252, 0.7274], ["F", "2i", 0.265, 0.5705, 0.2657], ["F", "2i", 0.4194, 0.1292, 0.7387]], "relaxed_in": "r²SCAN", "starting_structure": "a calculated one from the Alexandria database"}, "ground_state": {"method": "r²SCAN", "program": "dft", "energy_above_hull_meV_per_atom": 56, "band_gap_eV": 0.1, "magnetic_order": "ferromagnetic"}, "notes_on_the_results": {"notes": ["Both edges belong to the majority spin.", "The remaining notes are on the crystal's structure and ground state.", "The crystal's relaxation began in space group R-3 with 8 atoms in the primitive cell, and didn't keep that symmetry.", "Its Eu has a moment of about 6 μB, which marks it as trivalent, or nearly so. The real trivalent ion has no moment in its ground state, since its orbital moment, which is left out here, cancels its spin. r²SCAN also puts its one empty majority-spin 4f level at or just above the Fermi level, which closes any real gap or makes it far too narrow."]}, "run_times": {"this_property": ["HSE06 single point with band energies (8 atoms, 60 k-points, bands at 10 k-points, spin-polarised): 31 s on 16 vCPUs (Intel Xeon)."]}}